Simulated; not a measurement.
{"formula": "MnNiSi", "space_group": "P-62m", "property": "magnetic ground state among collinear orders", "method": {"name": "r²SCAN", "program": "dft", "known_error": "On metals of V to Ni other than oxides and halides in our tests, it told rightly whether a magnet has a net moment or is an antiferromagnet in 82 of 96, made strong magnets' net moments 14% too large on average, and gave moments to 13 of 22 that have no magnetic order. Its competing phases and elements may have used any of our builds. Put on one zero, their energies agreed within 0.13 meV per atom in nine of ten, but about one magnetic run in fifty ended in another state."}, "notes": ["The moments are spins alone, and a site's is that within a sphere whose radius is about 0.4 of its atom's shortest bond.", "A label such as Si1 counts that element's sites, in the structure's order.", "Moments that are too large can reverse the polarisation's sign, as they do in iron.", "In our tests r²SCAN made most magnetic metals' net moments too large, a few by over half. A weak moment can be several times too large, and even a large one may not be real.", "r²SCAN's large moments on Mn made several metals' volumes over 5% too large in our tests."], "caution": "Some of these results are doubtful; see the notes after them.", "values": {"magnetic_order": "ferromagnetic", "kind_of_order_is_decided_in_this_method": false, "net_moment_μB_per_formula_unit": 3.27, "magnetisation_T": 1.05, "site_moments_μB": {"Mn": 3.3, "Ni": 0.13, "Si1": -0.06, "Si2": -0.12}, "spin_polarisation_at_fermi_level_percent": -16, "list_of_orders": [{"order": "parallel spins", "energy_meV_per_magnetic_atom": 0}, {"order": "spins opposed in none of the Mn–Mn pairs at 3.09 Å and half at 3.55 Å", "energy_meV_per_magnetic_atom": 3.0}, {"order": "spins opposed in none of the Mn–Mn pairs at 3.09 Å and all at 3.55 Å", "energy_meV_per_magnetic_atom": 32}, {"order": "spins opposed in 1/3 of the Mn–Mn pairs at 3.09 Å and all at 3.55 Å", "energy_meV_per_magnetic_atom": 128}]}, "measured": ["Measured on MnNiSi (Pnma): net moment 0.873 μB/atom.", "Measured on MnNiSi (TiNiSi type, Pnma): ordered moment 2.4 μB (for Mn).", "Measured on MnNiSi (Pnma): ordered moment 2.7 μB (for Mn).", "Measured on MnNiSi (Pnma): saturation moment per atom 0.8733 μB (saturation magnetization)."], "structure": {"cell": {"a": 5.945, "c": 3.547}, "sites": [["Mn", "3f", 0.419, 0, 0], ["Ni", "3g", 0.7504, 0, 0.5], ["Si", "1a", 0, 0, 0], ["Si", "2d", "1/3", "2/3", 0.5]], "relaxed_in": "r²SCAN", "starting_structure": "a calculated one from the Open Quantum Materials Database"}, "ground_state": {"method": "r²SCAN", "program": "dft", "energy_above_hull_meV_per_atom": 6}, "notes_on_the_results": {"notes": ["By their coarse meshes of k-points, the list's energies can be several meV off.", "The polarisation is averaged over about 0.1 eV, and is negative since it favours the minority spin.", "The crystal lies 6 meV per atom above another structure of this formula, one from the Materials Project in space group Pnma.", "The magnetic order is undecided, since the lowest states are too close to rank with confidence. One of them has opposed spins and no net moment, and the values are for another.", "This is the lowest state found from ten collinear starts. The list's distances and energies, per Mn, are from rougher runs with fewer k-points, on the structure relaxed from parallel spins. With the two compared states relaxed and with the full k-points, the best other state lies 1.8 meV per Mn higher. The best other state turns over less often than the simplest orders do, as with two layers up and two down, or unevenly, as with one spin in four. Against parallel spins, the lowest of the simplest lies at +29 meV per Mn with the full k-points. The list leaves out further states, from +164 up."]}}